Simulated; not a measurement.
{"formula": "La5AlSi2O13", "space_group": "Pm", "property": "Bader charges", "method": {"name": "r²SCAN, with Bader's analysis of the density", "program": "our DFT code", "known_error": "In our tests on over 100 crystals, our DFT code's and VASP's mean charges of an element differed by 0.01 e in the median, and by about 0.3 e at most, in perchlorates, where our DFT code's match a calculation with all the electrons."}, "notes": ["Sites are numbered by element in the order of the structure's list, and are given only where an element's atoms differ by 0.05 e or more.", "A Bader charge is not an oxidation state: in a salt it's usually smaller, and in an alloy it also counts how the atoms share the space.", "Our own script averages the atoms' charges, and gives any maximum of the density on a bond between two like atoms of a non-metal or metalloid to those atoms.", "The remaining notes are on the crystal's structure and ground state.", "The gap in r²SCAN is typically 20 to 30% too narrow, by our tests."], "values": {"mean_charges_e": {"La": 2.21, "Al": 2.54, "Si": 3.3, "O": -1.55}, "charges_of_unlike_sites_e": {"O1": -1.54, "O2": -1.36, "O3": -1.53, "O4": -1.58, "O5": -1.58, "O6": -1.59, "O7": -1.59, "O8": -1.58, "O9": -1.36, "O10": -1.59, "O11": -1.59, "O12": -1.55, "O13": -1.53, "O14": -1.58, "O15": -1.59, "O16": -1.54, "O17": -1.58, "O18": -1.58, "O19": -1.59, "O20": -1.54}, "mean_basin_volumes_Å3": {"La": 18.4, "Al": 3.5, "Si": 2.8, "O": 15.2}}, "structure": {"cell": {"a": 9.731, "b": 7.252, "c": 9.736, "beta": 119.79}, "sites": [["La", "1a", 0, 0, 0], ["La", "1a", 0.221, 0, 0.7402], ["La", "1a", 0.4698, 0, 0.2211], ["La", "1b", 0.2381, 0.5, 0.2255], ["La", "1b", 0.4672, 0.5, 0.9768], ["La", "1b", 0.9857, 0.5, 0.7528], ["La", "2c", 0.5605, 0.2499, 0.6454], ["La", "2c", 0.8962, 0.2502, 0.3092], ["Al", "1a", 0.2613, 0, 0.3895], ["Al", "1b", 0.8563, 0.5, 0.0104], ["Si", "1a", 0.6001, 0, 0.9514], ["Si", "1a", 0.8317, 0, 0.6138], ["Si", "1b", 0.1978, 0.5, 0.5828], ["Si", "1b", 0.6351, 0.5, 0.3553], ["O", "1a", 0.0567, 0, 0.3068], ["O", "1a", 0.2328, 0, 0.9842], ["O", "1a", 0.3666, 0, 0.5965], ["O", "1a", 0.6383, 0, 0.5182], ["O", "1a", 0.6994, 0, 0.8567], ["O", "1a", 0.7144, 0, 0.1423], ["O", "1a", 0.9029, 0, 0.4945], ["O", "1b", 0.1027, 0.5, 0.3897], ["O", "1b", 0.2311, 0.5, 0.9809], ["O", "1b", 0.3886, 0.5, 0.6558], ["O", "1b", 0.5594, 0.5, 0.4706], ["O", "1b", 0.7348, 0.5, 0.8056], ["O", "1b", 0.7562, 0.5, 0.1178], ["O", "1b", 0.8286, 0.5, 0.4548], ["O", "2c", 0.14, 0.3188, 0.6399], ["O", "2c", 0.3338, 0.1918, 0.3348], ["O", "2c", 0.4861, 0.1822, 0.8952], ["O", "2c", 0.5788, 0.3183, 0.2406], ["O", "2c", 0.8886, 0.1808, 0.7287], ["O", "2c", 0.9826, 0.3081, 0.0815]], "relaxed_in": "r²SCAN", "starting_structure": "a calculated one from the Materials Project"}, "ground_state": {"method": "r²SCAN", "program": "our DFT code", "energy_above_hull_meV_per_atom": 5, "magnetic_order": "none"}, "run_times": {"this_property": ["Our DFT code, r²SCAN single point with Bader charges (42 atoms, 72 k-points): 54 s on 16 vCPUs (AMD EPYC)."]}}